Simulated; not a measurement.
{"formula": "SrGeO3", "space_group": "C2/c", "property": "Seebeck coefficient against doping and temperature", "of": {"carriers": "holes"}, "method": {"name": "Boltzmann equation at a constant relaxation time, on r²SCAN's bands with spin–orbit coupling", "program": "The DFT code and BoltzTraP2 26.3.1", "known_error": "In our only tests with gaps over 1 eV in r²SCAN, on three oxides and TiCoSb, whose gaps reach 2.2 eV, it fell short of all 14 measured coefficients, typically by a third. Our checks add no k-points between the lines that a note describes, so a value can occasionally be off by several times what they show, above all where many bands cross near an edge, as in a supercell."}, "notes": ["Each mass is that of one parabolic band with as many holes and the same conductivity or Seebeck coefficient.", "The values without an axis are for grains of all orientations side by side. In so low a symmetry the axes are the conductivity's principal ones, which are found anew at each doping and temperature.", "While one sign of carrier conducts, the coefficient depends on how the relaxation time changes with energy, and not on its length. The second set of values has scattering in proportion to the density of states, which in doped crystals missed measurements by more, nearly always falling short, and sometimes had the wrong sign.", "Doping only moves the Fermi level in the static crystal's bands, which is crude at 10²¹ per cm³. Phonon drag and polarons are left out, and whether the crystal can be so doped or so heated isn't calculated.", "The remaining notes are on the crystal's structure and ground state.", "The gap in r²SCAN is typically 20 to 30% too narrow, by our tests."], "caution": "Some of these results are doubtful; see the notes after them.", "structure": {"cell": {"a": 12.563, "b": 7.273, "c": 11.265, "beta": 111.34}, "sites": [["Sr", "4c", 0.25, 0.25, 0], ["Sr", "8f", 0.0858, 0.2437, 0.4993], ["Ge", "4e", 0, 0.8433, 0.25], ["Ge", "8f", 0.1295, 0.4525, 0.2464], ["O", "4e", 0, 0.3505, 0.25], ["O", "8f", 0.0506, 0.0612, 0.899], ["O", "8f", 0.1161, 0.3011, 0.7486], ["O", "8f", 0.1252, 0.4067, 0.0951], ["O", "8f", 0.2277, 0.4038, 0.3944]], "relaxed_in": "r²SCAN", "starting_structure": "a measured one from the Crystallography Open Database"}, "values": {"net_doping_per_cm3": [1e+18, 1e+19, 1e+20, 1e+21], "seebeck_coefficient_microvolt_per_K": {"300 K": [708, 510, 314, 129], "600 K": [780, 581, 383, 187], "900 K": [824, 625, 427, 230]}, "seebeck_coefficient_with_scattering_by_density_of_states_microvolt_per_K": {"300 K": [656, 457, 261, 82], "600 K": [735, 537, 339, 144], "900 K": [782, 584, 386, 189]}, "seebeck_coefficient_by_axis_microvolt_per_K": {"best conducting": {"300 K": [712, 514, 318, 138], "600 K": [784, 586, 388, 192], "900 K": [823, 625, 426, null]}, "second": {"300 K": [710, 511, 314, 122], "600 K": [772, 574, 375, 178], "900 K": [820, 622, 424, 228]}, "third": {"300 K": [698, 499, 302, 115], "600 K": [775, 576, 378, 185], "900 K": [828, 630, 432, 237]}}, "conductivity_over_relaxation_time_1e18_per_ohm_m_s": {"300 K": [0.0063, 0.063, 0.62, 5.2], "600 K": [0.0038, 0.038, 0.38, 3.3], "900 K": [0.0025, 0.025, 0.24, 2.2]}, "conductivity_over_relaxation_time_by_axis_1e18_per_ohm_m_s": {"best conducting": {"300 K": [0.011, 0.11, 1.0, 9.0], "600 K": [0.0067, 0.067, 0.66, 5.9], "900 K": [0.0044, 0.044, 0.43, null]}, "second": {"300 K": [0.0043, 0.043, 0.42, 3.6], "600 K": [0.0025, 0.025, 0.25, 2.1], "900 K": [0.0016, 0.016, 0.15, 1.4]}, "third": {"300 K": [0.0041, 0.041, 0.4, 3.1], "600 K": [0.0023, 0.023, 0.22, 1.9], "900 K": [0.0015, 0.015, 0.15, 1.3]}}, "fermi_level_below_the_valence_band_top_eV": {"300 K": [-0.15, -0.1, -0.03, 0.04], "600 K": [-0.37, -0.25, -0.13, 0.0], "900 K": [-0.62, -0.44, -0.26, -0.07]}, "conductivity_mass_in_electron_masses": {"300 K": [4.5, 4.5, 4.6, 5.4], "600 K": [7.4, 7.4, 7.5, 8.4], "900 K": [11, 11, 12, 13]}, "seebeck_mass_in_electron_masses": {"300 K": [5.3, 5.3, 5.3, 5.0], "600 K": [4.6, 4.6, 4.6, 4.3], "900 K": [4.3, 4.3, 4.3, 4.1]}, "highest_power_factor_over_relaxation_time_1e10_W_per_m_K2_s": {"300 K": 9.5, "600 K": 12, "900 K": 12}, "doping_at_that_power_factor_per_cm3": {"300 K": 6e+20, "600 K": 1e+21, "900 K": 1e+21}, "seebeck_coefficient_at_that_power_factor_microvolt_per_K": {"300 K": 173, "600 K": 191, "900 K": 230}, "gap_of_these_bands_eV": 4.13}, "ground_state": {"method": "r²SCAN", "program": "dft", "energy_above_hull_meV_per_atom": 0, "magnetic_order": "none"}, "notes_on_the_results": {"notes": ["The bands have a gap of 4.13 eV, against a gap of 4.13 eV without spin–orbit coupling.", "Within 0.3 eV of their top, the valence bands have maxima at a point near k = (0.13, 0, 0.28) (2 valleys), at Γ (one valley, 0.12 eV lower) and at Γ (one valley, shared by 2 bands, 0.25 eV lower). Here k is in the reciprocal axes of the conventional cell. Valleys with a barrier of under 15 meV between them count as one. Where two bands cross, the interpolation can make the crossing look like a valley.", "The sums count the calculated bands' states within 1.2 eV of the band edges, with BoltzTraP2's limit on the Fermi function's argument (fd._FD_XMAX) set to 60. For the second set, our script finds the mean squared velocity at each energy in bins of 0.005 meV, on up to eight randomly shifted k-meshes.", "BoltzTraP2 interpolated the bands from 378 k-points that symmetry leaves distinct, and misses further points near the edges by about 1 meV. The crystal's lattice planes lie up to 10.5 Å apart, so each k-point near a band edge was put on a line of 12 across the zone, at right angles to those planes. As a check, the sums were repeated with lines of half as many, and with a Fourier series that is smoother from one line to the next, each time with other random shifts. That changes the given tables of Seebeck coefficients and conductivities by 5% or less, with a coefficient's size taken as at least 86 μV/K and at most 500. Any that it changes by over 5%, or doesn't give, is null, as is an axis's coefficient wherever its conductivity is. So is any mass or power factor that rests on one, or itself changes by over 10%, or whose best doping isn't settled.", "The highest power factor is sought among the dopings of 10¹⁷ to 10²¹ per cm³ that give the coefficient the carriers' own sign, and leave the Fermi level within 0.5 eV of the gap. At 900 K it is still rising at one of those limits."]}, "run_times": {"this_property": ["r²SCAN+SOC single point with band energies, 4 runs (30 atoms, 24 k-points): from 28 s (bands at 24 k-points) to 5.9 min (bands at 117 k-points) on 16 vCPUs, summing to 11 min.", "r²SCAN+SOC single point with band energies (30 atoms, 24 k-points, bands at 47 k-points): 5 s on one H100 GPU.", "BoltzTraP2, band interpolation and Boltzmann transport, 3 runs (30 atoms, 26 bands): from 29 s to 41 s (both of those: 378 irreducible k-points) on 4 vCPUs (AMD EPYC), summing to 1.7 min.", "BoltzTraP2, band interpolation and search for valleys (30 atoms, 26 bands, 150 irreducible k-points): 3 s on 4 vCPUs (AMD EPYC).", "Together these used 3.1 vCPU-hours and 5 s of an H100."]}}